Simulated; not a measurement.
{"subject": "Segregation of B as an interstitial to the Σ3 (112)[1-10] symmetric tilt boundary of RuAl (CsCl type)", "series": ["Guests as interstitials at the Σ3 (112)[1-10] symmetric tilt boundary of RuAl (CsCl type), in which the guest changes", "B as an interstitial at the grain boundaries of RuAl (CsCl type), in which the boundary changes"], "method": "Plane-wave PAW r²SCAN, at a cutoff of 450 eV, with no spin–orbit coupling, zero-point energy or entropy. The periodic cell has 176 sites and one guest for every 0.87 nm² of the boundary, 9.9 Å from its images. Its size is fixed, and its second boundary, whose atoms are held, is 13.5 Å away. The learned potential PET-MAD proposed forms at the boundary from 63 starts. r²SCAN relaxed 6 of those forms, mostly the likeliest to be lowest. The perfect crystal, in a cell of 128 sites, was searched likewise. Throughout, the perfect crystal included, the guest is an added atom. It may prefer another sort of site, which isn't compared here. A guest beside a vacancy wasn't tried, and a large one may lie lower there. Relaxations ran to 0.015 eV/Å, looser than the program's default, on 4 k-points with a Gaussian smearing of 0.25 eV. Each energy is a single point on 24 k-points, at a smearing of 0.15 eV, with a search for lower electronic states, extrapolated to no smearing. In those the program solves a few k-points and interpolates to the rest, which isn't its default, and the search's trials take a coarser mesh. The other cells' meshes are about as dense. The other methods are such single points on r²SCAN's lowest structures, scaled to their own volume of RuAl: PBEsol (360 eV, lengths × 0.9975) and RPBE (360 eV, lengths × 1.0131). Neighbours are an element's atoms up to 1.25 times as far as its nearest. A segregation energy is a form's energy less that of the guest's lowest form in the perfect crystal, so a negative one means that the boundary binds it. Whether the guest would dissolve or precipitate isn't tested.", "known_errors": "In our tests on 6 cases in conducting compounds, twice the area moved the lowest segregation energy by 0.03 eV on average (3% of the mean size, and at most 0.05 eV), and the change in the work of separation by 0.02 eV on average (2% of the mean size, and at most 0.03 eV). Harder searches on other potentials found a form over 0.05 eV lower, in the bulk or at the boundary, in 1 of 20 random cases, and on the faces in 1 of 20. The wider cells were of NiAl, RuAl and TiN, the searches were in those, ZrN and TaN, and neither had a silicide or an antisite. An added guest in a conducting compound has many forms. ", "lab_check": "Too few measurements could be compared to pass or fail our segregation energies in conducting compounds. Against the only one, a loosely measured free energy in NiAl, r²SCAN bound the guest too strongly, by 438% of the measured size.", "clean_boundary": {"method": "r²SCAN", "crystal": "CsCl type", "sigma": 3, "disorientation_deg": 60.0, "energy_J_m2": 0.633, "excess_volume_A": 0.14, "work_of_separation_J_m2": 4.86, "roomiest_hole_radius_A": 1.87, "roomiest_hole_radius_in_the_bulk_A": 1.67, "repeat_in_coincidence_cells": 1, "found_by": "A search of 1,492 trials on interatomic potentials, ranked by the learned PET-MAD, varied the grains' slide, the boundary's number of atoms and its repeat, at the crystal's composition. r²SCAN relaxed the lowest candidates, and this is the lowest of those that ended soundly, or the simplest that ties with it."}, "doubts": ["Some of these results are doubtful; see the notes after them."], "in_the_perfect_crystal": [{"form": "interstitial", "r²SCAN": {"nearest_site_of_the_clean_cell_A": 1.49, "guest_to_neighbours_A": {"Al": [1.97, 1.97], "Ru": [2.04, 2.04, 2.04, 2.04]}, "guest_Voronoi_volume_A3": 8.2, "largest_move_of_the_host_A": 0.48, "guest_Bader_charge_e": -1.05}}], "at_the_boundary": [{"form": "interstitial, on the plane", "such_places_per_nm2": 4.59, "r²SCAN": {"nearest_site_of_the_clean_cell_A": 1.81, "guest_to_neighbours_A": {"Ru": [1.97, 1.97, 2.07, 2.07], "Al": [2.07, 2.07]}, "guest_Voronoi_volume_A3": 8.5, "largest_move_of_the_host_A": 0.22, "guest_Bader_charge_e": -0.86, "segregation_energy_eV": -1.34}}, {"form": "interstitial, 1.2 Å from the plane", "such_places_per_nm2": 9.18, "r²SCAN": {"nearest_site_of_the_clean_cell_A": 1.55, "guest_to_neighbours_A": {"Al": [1.99, 2.0], "Ru": [2.02, 2.04, 2.06, 2.06]}, "guest_Voronoi_volume_A3": 8.3, "largest_move_of_the_host_A": 0.44, "guest_Bader_charge_e": -1.05, "segregation_energy_eV": -0.12}}, {"form": "interstitial, on the plane", "such_places_per_nm2": 9.18, "r²SCAN": {"nearest_site_of_the_clean_cell_A": 1.53, "guest_to_neighbours_A": {"Al": [2.03, 2.09, 2.09], "Ru": [2.09, 2.09, 2.16]}, "guest_Voronoi_volume_A3": 9.0, "largest_move_of_the_host_A": 0.51, "guest_Bader_charge_e": -1.35, "segregation_energy_eV": -0.11}}, {"form": "interstitial, 2.4 Å from the plane", "such_places_per_nm2": 9.18, "r²SCAN": {"nearest_site_of_the_clean_cell_A": 1.36, "guest_to_neighbours_A": {"Al": [1.99, 2.0], "Ru": [2.01, 2.04, 2.05, 2.09]}, "guest_Voronoi_volume_A3": 8.4, "largest_move_of_the_host_A": 0.64, "guest_Bader_charge_e": -1.06, "segregation_energy_eV": 0.08}}, {"form": "interstitial, 3.7 Å from the plane", "such_places_per_nm2": 9.18, "r²SCAN": {"nearest_site_of_the_clean_cell_A": 1.43, "guest_to_neighbours_A": {"Al": [1.98, 1.98], "Ru": [2.04, 2.04, 2.05, 2.06]}, "guest_Voronoi_volume_A3": 8.3, "largest_move_of_the_host_A": 0.55, "guest_Bader_charge_e": -1.04, "segregation_energy_eV": 0.1}}, {"form": "interstitial, 3.1 Å from the plane", "such_places_per_nm2": 18.35, "r²SCAN": {"nearest_site_of_the_clean_cell_A": 1.49, "guest_to_neighbours_A": {"Al": [1.97, 1.97], "Ru": [2.03, 2.05, 2.05, 2.06]}, "guest_Voronoi_volume_A3": 8.2, "largest_move_of_the_host_A": 0.48, "guest_Bader_charge_e": -1.07, "segregation_energy_eV": 0.17}}], "lowest_form": {"segregation_energy_eV": {"r²SCAN": -1.34, "PBEsol": -1.36, "RPBE": -1.28}, "agreement": "The methods agree on the sign. In r²SCAN, PBEsol and RPBE the boundary binds the guest. They span 0.08 eV, or 6% of the largest."}, "cohesion": {"method": "The cell is parted at the weakest cut that was found for the clean boundary (others may be as weak) by 13 Å of vacuum, with a dipole correction, and relaxed. The change in the work of separation is the guest's energy on the faces less that in its lowest form at the boundary (Rice and Wang's measure), so a positive one strengthens it and a negative one embrittles it. This is ideal brittle parting, with no plasticity, and it matters only as far as the guest gathers there. r²SCAN relaxed 1 of the potential's forms on the faces.", "lab_check": "Too few measurements could be compared to pass or fail our changes to cohesion in conducting compounds. r²SCAN had the right sign for 0 of 2 guests that mechanical tests find to strengthen NiAl's boundaries, or for 2 of 2 with the guest left where the cut finds it. No other compound was checked.", "doubts": ["Some of these results are doubtful; see the notes after them."], "with_the_guest_in_its_lowest_form_on_or_just_under_either_face": {"form": "added, 0.5 Å beyond the outermost plane of a face that ends in Al and Ru", "r²SCAN": {"guest_to_neighbours_A": {"Ru": [2.02, 2.02, 2.05], "Al": [2.2]}, "largest_move_of_the_host_A": 0.21, "guest_Bader_charge_e": -0.2, "change_in_work_function_eV": 0.06, "segregation_energy_eV": -1.77}, "change_in_work_of_separation_eV_per_guest": {"r²SCAN": -0.42, "PBEsol": -0.47, "RPBE": -0.42}, "at_this_coverage": {"r²SCAN": {"J_m2": -0.08, "percent_of_the_clean_work": -1.6}}, "agreement": "The methods agree on the sign. In r²SCAN, PBEsol and RPBE it lowers the work of separation of the boundary. They span 0.05 eV, or 11% of the largest."}, "with_the_guest_left_where_that_cut_finds_it": "the same form", "notes_on_the_results": {"doubts": ["In r²SCAN, on the faces, the cell without the guest is magnetic, which may be an artefact."]}}, "structure": {"about": "The lowest form at the boundary, relaxed in r²SCAN, in Å, from the guest outwards. The boundary is normal to z.", "cell": [[8.437, 5.167, 0.0], [-8.437, 5.167, 0.0], [0.0, 0.0, 27.069]], "atoms": "B 0.00 0.00 0.00; Ru 0.00 -1.36 1.43; Ru 0.00 -1.36 -1.42; Al 0.00 1.41 -1.52; Al 0.00 1.41 1.52; Ru 2.05 0.32 0.00; Ru -2.05 0.32 0.00; Al 2.07 -2.28 0.00; Al -2.07 -2.28 0.00; Al -2.12 -0.41 -2.55; Al -2.13 -0.41 2.55; Al 2.13 -0.41 2.55; Al 2.13 -0.41 -2.55; Al -2.11 2.91 0.00; Al 2.11 2.92 0.00; Ru 0.00 0.39 3.79; Ru 0.00 0.39 -3.79; Ru -2.13 2.18 -2.48; Ru -2.13 2.18 2.48; Ru 2.14 2.18 -2.48; Ru 2.14 2.18 2.48; Ru 0.00 3.91 -1.27; Ru 0.00 3.91 1.27; Al 0.00 -3.91 1.36; Al 0.00 -3.91 -1.36; Al 0.00 -2.22 -3.83; Al 0.00 -2.21 3.83; Ru -2.12 -3.00 2.48; Ru 2.12 -3.00 2.48; Ru -2.12 -3.01 -2.48; Ru 2.12 -3.00 -2.48; Ru -4.20 -1.30 -1.26; Ru 4.20 -1.30 1.26; Ru -4.20 -1.30 1.26; Ru 4.20 -1.30 -1.26; Al -4.22 1.26 -1.37; Al -4.22 1.26 1.37; Al 4.22 1.26 -1.37; Al 4.22 1.26 1.37; Al 0.00 2.98 -3.77; Al 0.00 2.99 3.77; Al -2.11 1.28 -4.94; Al 2.11 1.28 -4.94; Al 2.11 1.28 4.94; Al -2.11 1.28 4.94; Ru 2.11 -1.31 -4.96; Ru -2.11 -1.31 4.96; Ru 2.11 -1.31 4.96; Ru -2.11 -1.32 -4.96; Ru -4.22 0.39 -3.76; Ru -4.22 0.40 3.76; Ru 4.22 0.40 3.76; Ru 4.22 0.39 -3.76; Al -4.21 -2.19 3.77; Al -4.21 -2.19 -3.77; Al 4.21 -2.19 -3.77; Al 4.21 -2.19 3.77; Ru 0.00 -4.77 3.75; Ru 0.00 -4.78 -3.75; Al 0.00 -0.48 -6.20; Al 0.00 -0.48 6.20; Ru 6.32 0.34 0.00; Ru -6.32 0.34 0.00; Ru 0.00 2.11 -6.19; Ru 0.00 2.11 6.19; Ru -2.11 3.85 -4.95; Ru 2.11 3.85 -4.95; Ru -2.11 3.85 4.95; Ru 2.11 3.85 4.95; Al -6.32 -0.42 -2.52; Al -6.32 -0.41 2.53; Al 6.32 -0.42 2.53; Al 6.32 -0.42 -2.52; Ru 0.00 -3.07 6.21; Ru 0.00 -3.07 -6.20; Al -4.22 -0.48 6.19; Al 4.22 -0.48 -6.19; Al -4.22 -0.48 -6.19; Al 4.22 -0.48 6.19; Ru 2.11 0.41 -7.38; Ru -2.11 0.41 -7.38; Ru -2.11 0.41 7.38; Ru 2.11 0.41 7.38; Al 0.00 4.68 -6.18; Al 0.00 4.68 6.18; Ru -4.22 2.11 -6.18; Ru 4.22 2.11 6.18; Ru 4.22 2.11 -6.18; Ru -4.22 2.11 6.18; Al 2.11 -2.17 -7.38; Al 2.11 -2.17 7.38; Al -2.11 -2.17 -7.38; Al -2.11 -2.17 7.38; Al -6.33 1.27 -4.94; Al 6.33 1.28 4.94; Al 6.33 1.27 -4.94; Al -6.33 1.28 4.94; Al 2.11 3.00 -7.37; Al -2.11 3.00 -7.38; Al 2.11 3.00 7.38; Al -2.11 3.00 7.38; Al 0.00 1.24 -8.63; Al 0.00 1.24 8.63; Ru 0.00 -1.34 -8.62; Ru 0.00 -1.34 8.62; Ru 0.00 3.83 -8.61; Ru 0.00 3.83 8.62; Al 0.00 -3.93 -8.63; Al 0.00 -3.93 8.64; Al 4.22 1.24 -8.62; Al -4.22 1.24 -8.62; Al -4.22 1.24 8.63; Al 4.22 1.24 8.63; Ru 4.22 -1.34 -8.62; Ru -4.22 -1.34 -8.62; Ru 4.22 -1.34 8.62; Ru -4.22 -1.34 8.62; Ru 6.33 0.41 -7.38; Ru -6.33 0.41 7.38; Ru -6.33 0.41 -7.38; Ru 6.33 0.41 7.38; Al 2.11 -0.45 -9.80; Al -2.11 -0.45 -9.80; Al 2.11 -0.46 9.80; Al -2.11 -0.45 9.80; Ru 2.11 2.12 -9.80; Ru -2.11 2.12 -9.80; Ru 2.11 2.12 9.80; Ru -2.11 2.12 9.80; Ru 2.11 -3.04 -9.81; Ru -2.11 -3.04 -9.81; Ru 2.11 -3.04 9.81; Ru -2.11 -3.04 9.81; Ru 0.00 0.35 -11.08; Ru 0.00 0.35 11.09; Al 0.00 -2.23 -11.03; Al 0.00 -2.23 11.03; Al 0.00 2.93 -11.02; Al 0.00 2.93 11.02; Al 6.33 -0.45 -9.80; Al 6.33 -0.46 9.80; Al -6.33 -0.45 -9.80; Al -6.33 -0.46 9.80; Ru 4.22 0.35 -11.08; Ru -4.22 0.35 -11.08; Ru 4.22 0.35 11.09; Ru -4.22 0.35 11.09; Al 4.22 -2.23 -11.02; Al -4.22 -2.23 -11.02; Al 4.22 -2.23 11.02; Al -4.22 -2.23 11.02; Ru 0.00 -4.82 -11.08; Ru 0.00 -4.82 11.09; Al -2.11 1.24 -12.17; Al 2.11 1.24 -12.17; Al -2.11 1.24 12.17; Al 2.11 1.24 12.17; Ru -2.11 -1.36 -12.28; Ru 2.11 -1.36 -12.28; Ru -2.11 -1.36 12.28; Ru 2.11 -1.36 12.28; Ru -2.11 3.80 -12.28; Ru 2.11 3.80 -12.28; Ru -2.11 3.80 12.28; Ru 2.11 3.80 12.28; Al 0.00 -0.38 -13.53; Ru 0.00 2.18 -13.53; Al -6.33 1.24 -12.17; Al 6.33 1.24 -12.17; Al -6.33 1.24 12.17; Al 6.33 1.24 12.17; Ru 0.00 -2.98 -13.53; Al -4.22 -0.38 -13.53; Al 4.22 -0.38 -13.53; Ru -4.22 2.18 -13.53; Ru 4.22 2.18 -13.53; Al 0.00 4.79 -13.53"}, "notes_on_the_results": {"doubts": ["In r²SCAN, at the boundary, the cell without the guest is magnetic, which may be an artefact."]}, "run_times": ["relaxations with the learned potential PET-MAD, which propose the guest's sites, 3 runs (128 to 176 atoms): 141 to 342 s each on 16 vCPUs (AMD EPYC).", "r²SCAN relaxation, 15 runs (128 to 177 atoms): 93 to 377 s each on 8 vCPUs (AMD EPYC).", "r²SCAN single point, with a search for lower electronic states, in the DFT code, 2 runs (128 to 129 atoms): 162 to 328 s each on 16 vCPUs (AMD EPYC).", "PBEsol stresses of the perfect crystal, for its lattice, in the DFT code (2 atoms): 5 s on 16 vCPUs (AMD EPYC).", "PBEsol single point, with a search for lower electronic states, in the DFT code, 6 runs (128 to 177 atoms): 16 to 32 s each on one H200.", "RPBE stresses of the perfect crystal, for its lattice, in the DFT code (2 atoms): 5 s on 16 vCPUs (AMD EPYC).", "RPBE single point, with a search for lower electronic states, in the DFT code, 3 runs (129 to 177 atoms): 19 to 39 s each on one H200.", "RPBE single point, with a search for lower electronic states, in the DFT code, 3 runs (128 to 177 atoms): 21 to 40 s each on one H100.", "r²SCAN single point, with a search for lower electronic states, in the DFT code, 6 runs (176 to 177 atoms): 76 to 109 s each on one H200.", "r²SCAN single point, with a search for lower electronic states, in the DFT code, 3 runs (177 atoms): 126 to 147 s each on one H100.", "r²SCAN relaxation, 2 runs (176 atoms): 25 to 79 s each on one H200.", "r²SCAN relaxation (177 atoms): 30 s on one H100."]}